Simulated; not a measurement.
{"material": "5 layers of BN, stacked as Ab Bc Ca Ab Ba", "series": ["5 layers of BN: the stacking changes"], "method": "Plane-wave PAW DFT in VASP, with static nuclei and a dipole correction, for a free-standing stack. It's relaxed in r²SCAN+rVV10 at 550 eV and 15×15 k-points, and again in each of rev-vdW-DF2, optB86b-vdW and LDA, on that method's own lattice. The lattice is the lone layer's. HSE06-D3(BJ) gives single points on the r²SCAN+rVV10 structures, at 450 eV and 12×12 k-points. Levels are generalised Kohn–Sham ones, on the mesh and the lines of symmetry, or for HSE06 on its mesh and at the main method's edges and valleys. Spin–orbit coupling is left out unless it's named, and starts with spin were tried in r²SCAN+rVV10. Each layer's type of structure is assumed, and it may never have been made in that form. The stacking is chosen, and keeps its threefold symmetry. It needn't be the lowest. The FFT grids are set by hand, so that compared runs share them, and VASP warns wherever one is under its accurate size.", "definitions": "A stacking's letters are its planes' sites from the bottom, with capitals for the anions and a space between layers. Two layers are parallel if the sites run the same way from the first plane of each to its second. The binding energy is against the layers alone on the same lattice, per area of one interface, and a spacing is between the facing planes of atoms. The potential's step is the electrostatic potential in the vacuum above less that below, and so is positive where the dipole points up. An electron's vacuum level is that much higher below than above. The polarisation is the dipole per area, which is ε₀ times the step. The moved electrons are those that cross the middle of a gap as the layers are put together.", "known_errors": ["Against measurements, r²SCAN+rVV10's mean absolute error, as a share of their mean, is 16% for the steps of BN's and four dichalcogenides' parallel stacks of 2 to 6 layers (chiefly Wang et al., arXiv:2108.07659, and Cao et al., arXiv:2407.20303; 14 values, mostly too low; 18% in changes between like cases, with 13 of 16 the right way; mark met); 0.3% for hexagonal layers' lattice constants, against their bulk crystals' (11 values, mostly too high; 2.2% in changes between like cases, with 53 of 53 the right way; mark met); 1.6% for the distances between layers' middles, against their bulk crystals' (13 values, mostly too high; 3.4% in changes between like cases, with 67 of 67 the right way; mark met). The marks are our own, and were set beforehand.", "r²SCAN+rVV10's steps are 10% off measured ones in bilayers and 20% in thicker stacks, for BN and dichalcogenides. It puts MoS₂'s above those of WS₂, MoSe₂ and WSe₂, where the one study of all four puts it lowest.", "The LDA has no long-range dispersion. Its binding energies in an early sample of bilayers differ from r²SCAN+rVV10's by 34% (144 cases, mostly below, and 50% at worst).", "Band edges and gaps weren't checked against measurements. These methods' gaps, HSE06's included, are usually under a free layer's quasiparticle gap."], "layers": [{"layer": "BN", "structure": "a flat honeycomb", "r²SCAN+rVV10": {"own_lattice_constant_A": 2.498, "strain_percent": 0.0, "size_of_its_own_step_V": 0.0}}], "each_layer_against_the_one_below": ["parallel", "parallel", "parallel", "antiparallel"], "lattice_constant_A": {"r²SCAN+rVV10": 2.498, "rev-vdW-DF2": 2.509, "optB86b-vdW": 2.51, "LDA": 2.489}, "binding_energy_meV_per_A2": {"r²SCAN+rVV10": 21.46, "LDA": 10.19}, "spacings_from_the_bottom_A": {"r²SCAN+rVV10": [3.277, 3.264, 3.265, 3.289], "rev-vdW-DF2": [3.272, 3.261, 3.262, 3.289], "optB86b-vdW": [3.258, 3.25, 3.251, 3.275], "LDA": [3.226, 3.233, 3.234, 3.253]}, "potential's_step_mV": {"r²SCAN+rVV10": 368.5, "rev-vdW-DF2": 421.2, "optB86b-vdW": 435.4, "LDA": 445.6, "HSE06-D3(BJ)": 349.2}, "methods_agree_on_its_sign": "yes", "polarisation_pC_per_m": {"r²SCAN+rVV10": 3.263, "rev-vdW-DF2": 3.729, "optB86b-vdW": 3.855, "LDA": 3.945, "HSE06-D3(BJ)": 3.092}, "rise_of_the_mean_potential_at_the_atoms_from_each_layer_to_the_next_mV": {"r²SCAN+rVV10": [143.1, 126.1, 121.5, -22.5], "rev-vdW-DF2": [163.0, 143.0, 137.9, -24.3], "rev-vdW-DF2 with spin–orbit coupling": [163.0, 142.9, 138.0, -24.3], "optB86b-vdW": [163.1, 147.1, 142.9, -19.2], "LDA": [163.7, 147.6, 145.3, -12.7], "HSE06": [133.4, 118.7, 115.2, -18.1]}, "electrons_moved_up_across_each_gap_1e12_per_cm2": {"r²SCAN+rVV10": [-3.27, -3.21, -3.22, 0.17]}, "gap_eV": {"r²SCAN+rVV10": 4.529, "rev-vdW-DF2": 3.865, "rev-vdW-DF2 with spin–orbit coupling": 3.865, "optB86b-vdW": 3.868, "LDA": 3.72, "HSE06": 5.277}, "valence_and_conduction_edges_against_the_vacuum_above_eV": {"r²SCAN+rVV10": [-5.725, -1.197], "rev-vdW-DF2": [-5.617, -1.752], "rev-vdW-DF2 with spin–orbit coupling": [-5.617, -1.752], "optB86b-vdW": [-5.572, -1.704], "LDA": [-5.691, -1.971], "HSE06": [-6.274, -0.997]}, "their_places": {"r²SCAN+rVV10": ["K, with 100%, 0%, 0%, 0% and 0% on the layers from the bottom", "M, with 1%, 8%, 25%, 44% and 22% on the layers from the bottom"], "rev-vdW-DF2 with spin–orbit coupling": ["K, with 100%, 0%, 0%, 0% and 0% on the layers from the bottom", "M, with 1%, 6%, 22%, 46% and 26% on the layers from the bottom"], "HSE06": ["K, with 100%, 0%, 0%, 0% and 0% on the layers from the bottom", "M, with 2%, 8%, 24%, 43% and 23% on the layers from the bottom"]}, "r²SCAN+rVV10_structure": {"cell_A": [[2.1632, -1.2489, 0.0], [2.1632, 1.2489, 0.0], [0.0, 0.0, 27.0]], "fractional_positions": {"N": "0.0000 0.0000 0.2576; 0.3333 0.3333 0.3790; 0.6667 0.6667 0.4999; 0.0000 0.0000 0.6208; 0.3333 0.3333 0.7427", "B": "0.3333 0.3333 0.2577; 0.6667 0.6667 0.3790; 0.0000 0.0000 0.4999; 0.3333 0.3333 0.6208; 0.0000 0.0000 0.7426"}}, "run_times": ["r²SCAN+rVV10 relaxation in VASP, 3 runs (2 atoms): 38 to 86 s each on 8 vCPUs (AMD EPYC).", "r²SCAN+rVV10 relaxation in VASP (10 atoms): 702 s on 16 vCPUs (AMD EPYC).", "r²SCAN+rVV10 single point and bands in VASP (10 atoms): 137 s on 32 vCPUs (Intel Xeon).", "rev-vdW-DF2 relaxation in VASP, 3 runs (2 to 10 atoms): 40 to 535 s each on 8 vCPUs (AMD EPYC).", "rev-vdW-DF2 single point and bands in VASP (10 atoms): 123 s on 16 vCPUs (AMD EPYC).", "rev-vdW-DF2 single point and bands with spin–orbit coupling in VASP (10 atoms): 473 s on 32 vCPUs (AMD EPYC).", "optB86b-vdW relaxation in VASP, 3 runs (2 to 10 atoms): 53 to 414 s each on 8 vCPUs (AMD EPYC).", "optB86b-vdW single point and bands in VASP (10 atoms): 126 s on 16 vCPUs (AMD EPYC).", "LDA relaxation in VASP, 3 runs (2 to 10 atoms): 17 to 329 s each on 8 vCPUs (AMD EPYC).", "LDA single point and bands in VASP (10 atoms): 101 s on 16 vCPUs (AMD EPYC).", "r²SCAN+rVV10 single points with spin in VASP (10 atoms): 443 s on 16 vCPUs (AMD EPYC).", "r²SCAN+rVV10 single points of the layers, together and alone, in VASP (10 atoms): 298 s on 16 vCPUs (AMD EPYC).", "HSE06-D3(BJ) single point in VASP (10 atoms): 806 s on 32 vCPUs (AMD EPYC)."]}